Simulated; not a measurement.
{"formula": "Ba4Pt2Au", "space_group": "I-42d", "property": "optical response and colour of a metal", "method": {"name": "r²SCAN", "program": "dft", "known_error": "In our tests on 21 metals, its reflectance near 633 nm missed the measured one by 4 percentage points in the median, but by 19 to 28 in copper, TiN and AuAl₂, and in an earlier test by 38 in VN."}, "notes": ["The spectrum is that of independent particles, without local fields or spin–orbit coupling. The free electrons' damping isn't calculated, but taken as 0.1 eV. The transitions between bands are smeared by 0.1 eV, and their lifetimes, which would smooth peaks and dips, are left out.", "A reflectance is a flat surface's at normal incidence, and the colour is that of its mirror reflection in daylight. They and ε are means over polarisations. The film is free-standing and has that mean ε, and the sunlight is AM1.5G. The sphere is far smaller than the wavelength, and a value for a range is a mean over photon energy. The dip is the lowest clear local minimum from 390 to 750 nm, and its place is only rough.", "The lowest plasmon is taken as the first energy at which ε₁ rises through zero with an ε₂ under 2, or under 5 if that zero is sharp. The strongest peak of energy loss can lie far higher."], "structure": {"cell": {"a": 9.82, "c": 9.738}, "sites": [["Ba", "16e", 0.0667, 0.1818, 0.3181], ["Pt", "8d", 0.3702, 0.25, 0.125], ["Au", "4a", 0, 0, 0]], "relaxed_in": "r²SCAN", "starting_structure": "a calculated one from the Alexandria database"}, "values": {"unscreened_plasma_energy_of_free_electrons_eV": 2.63, "least_unscreened_plasma_energy_over_polarisations_eV": 2.57, "polarisation_of_plasmon_and_onset": "none, as they are those of the mean ε", "lowest_plasmon_eV": 2.27, "interband_onset_eV": null, "width_of_clear_window_above_plasmon_eV": 0.0, "reflectance_percent": {"450 nm": 24, "550 nm": 28, "633 nm": 58, "650 nm": 61}, "permittivity_at_633_nm": {"ε1": -5.2, "ε2": 6.3}, "dip_in_reflectance": {"wavelength_nm": 520, "reflectance_percent": 19}, "interband_ε2": {"0.5 eV": 31, "0.75 eV": 30, "1 eV": 23, "1.25 eV": 22, "1.5 eV": 17, "2 eV": 5.7, "3 eV": 6.1, "5 eV": 5.1}, "plasmonic_quality_−ε1/ε2_at_633_nm": 0.82, "colour_CIELAB": {"L*": 65, "a*": 25, "b*": 15, "C*": 30}, "sunlight_absorbed_by_an_opaque_piece_percent": 51, "daylight_through_a_10_nm_film_percent": 65, "width_of_hyperbolic_range_eV": 0.0, "absorption_of_a_small_sphere_in_water_um2_per_um3": {"400 to 700 nm": 25, "700 to 1350 nm": 7.5}, "mean_interband_ε2_from_800_to_2500_nm": 25}, "ground_state": {"method": "r²SCAN", "program": "dft", "energy_above_hull_meV_per_atom": 11, "magnetic_order": "none"}, "notes_on_the_results": {"notes": ["The free electrons' plasma energy is 2.63 eV (2.7 across c and 2.6 along c). The mean ε₁ first rises through zero at 0.53 eV, but with an ε₂ of 36 that is too damped to count as a plasmon. The lowest zero that is sharp, or has little loss, is the plasmon at 2.27 eV. By axis, the lowest plasmons are: 2.25 eV (a zero at 0.52 eV is too damped) across c and 2.33 eV (a zero at 0.56 eV is too damped) along c.", "Up to 8 eV, the mean ε₂ of the transitions between bands has a local peak of 11 at 3.6 eV. It is already over 1 at 0.3 eV, the lowest energy that is looked at, so no onset is given. It is over 1 at the plasmon, so no clear window, in which it would stay under 1, opens there.", "At 633 nm, depending on the polarisation, it reflects 56% across c and 60% along c, a contrast of 4 points.", "Between 0.5 and 5 eV, a small sphere of it in water absorbs with its most prominent peak at 2.16 eV, where its cross-section for each volume is 48 μm² per μm³ and ε is −2.9 + 4.6i for the polarisation that absorbs most. By 5 eV that cross-section has risen further, to 91. The sphere's plasmon needs ε₁ near −3.5 and a small ε₂.", "From 7.19 eV to 7.86 eV, ε₁ is negative for one polarisation and positive for another, and that is the widest of several such stretches. But to count as hyperbolic it has to be larger in size than ε₂ in both, and no such range is 0.05 eV wide. Within that stretch it comes nearest at 7.55 eV, where ε is 0.15 + 2.1i across c and −0.14 + 2.1i along c."]}, "run_times": {"this_property": ["r²SCAN single point with independent-particle optics (14 atoms, 5×5×5 k-mesh, 281 bands, k·p interpolation between the k-points): 4.4 min on 4 vCPUs (AMD EPYC)."]}}